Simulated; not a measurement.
{"formula": "MoMn2GeN", "space_group": "P4/mbm", "property": "electric field gradients and quadrupole couplings", "method": {"name": "r²SCAN", "program": "dft", "known_error": "In our tests on 74 crystals, none a known magnet or with a U, 83 quadrupole couplings lay typically 10% from the measured ones, but small ones can be far off, and in four salts with nearly degenerate d orbitals Fe's Mössbauer splittings were mostly 1.6 to 3 times too large."}, "notes": ["The gradients are for atoms at rest. Vzz is the tensor's principal value of largest size. A coupling is the size of eQVzz/h, for the isotope's tabulated quadrupole moment Q (Stone, IAEA, INDC(NDS)-0833, 2021).", "The gradients are those of the magnetic state, whose order, uneven filling of the orbitals or slight distortion can give a site a gradient or an asymmetry that the structure's symmetry forbids. Where it makes a site's atoms differ, the largest is given. An NQR line leaves out the hyperfine field of that order, which would split it.", "The remaining notes are on the crystal's structure and ground state.", "r²SCAN can give a metal moments that are too large, or that the real one lacks, and can choose the wrong order."], "caution": "Some of these results are doubtful; see the notes after them.", "structure": {"cell": {"a": 5.481, "c": 4.143}, "sites": [["Mo", "2a", 0, 0, 0], ["Mn", "4h", 0.2011, 0.7011, 0.5], ["Ge", "2d", 0, 0.5, 0], ["N", "2b", 0, 0, 0.5]], "relaxed_in": "r²SCAN", "starting_structure": "a calculated one, made by putting other elements into a structure from the Materials Project or the Crystallography Open Database and relaxing it with the learned potential PET-OMat"}, "values": {"sites": {"Mo": {"Vzz_1e21_V_per_m2": -15.5, "asymmetry": 0.0, "isotope": "95Mo", "quadrupole_coupling_size_MHz": 8.22, "highest_NQR_line_MHz": 2.47}, "Mn": {"Vzz_1e21_V_per_m2": -4.53, "asymmetry": 0.79, "Vzz_axis": "at right angles to c (towards a neighbouring N)", "isotope": "55Mn", "quadrupole_coupling_size_MHz": 36.1, "highest_NQR_line_MHz": 9.9}, "Ge": {"Vzz_1e21_V_per_m2": 5.68, "asymmetry": 0.45, "isotope": "73Ge", "quadrupole_coupling_size_MHz": 26.9, "highest_NQR_line_MHz": 4.41}, "N": {"Vzz_1e21_V_per_m2": -2.11, "asymmetry": 0.0, "isotope": "14N", "quadrupole_coupling_size_MHz": 1.04, "highest_NQR_line_MHz": 0.781}}}, "ground_state": {"method": "r²SCAN", "program": "dft", "energy_above_hull_meV_per_atom": 104, "magnetic_order": "antiferromagnetic"}, "notes_on_the_results": {"notes": ["By Löwdin's projections, Mn's d orbitals hold 5.71 electrons, and dxy + dx²−y² − (dxz + dyz)/2 − dz² is +0.13, with z along the axis of Vzz. These counts move charge from anions to cations, so they compare only between sites with like neighbours, and to about 0.03 electron. A positive imbalance makes Vzz more positive, but uneven p orbitals, which aren't counted, often outweigh it.", "At Mo, Ge and N, a coarser mesh of k-points may change the gradient by up to a quarter, or by 0.04 × 10²¹ V/m² where it is small."]}, "run_times": {"this_property": ["r²SCAN single point with electric field gradients, 2 runs (20 atoms, spin-polarised): 50 s (384 k-points) and 68 s (720 k-points) on 16 vCPUs (AMD EPYC).", "r²SCAN single point (20 atoms, 384 k-points, spin-polarised): 61 s on 16 vCPUs (AMD EPYC).", "Together these used 48 vCPU-minutes."]}}